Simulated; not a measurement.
{"formula": "BaLaSe2F", "space_group": "P4/nmm", "property": "infrared spectrum", "method": {"name": "r²SCAN+rVV10, from the harmonic vibrations at Γ and the Born charges, with the response to a field in r²SCAN", "program": "dft", "known_error": "In our tests of r²SCAN on 200 measured infrared and Raman lines of 41 crystals, half of the frequencies were within 1.6% and nine in ten within 7%, soft ones worst, but no intensity was compared with a measurement."}, "notes": ["By symmetry, the optical modes are 4A1g + B1g + 5Eg, seen in Raman spectra alone; and 4A2u + 4Eu, seen in infrared spectra alone.", "Only a few kinds of bond are examined in naming a mode's motion, so it may also stretch others.", "The lines are at their harmonic, transverse frequencies. Stability away from Γ wasn't calculated. Intensities are areas, averaged over directions and for a mole of the formula as it's written. A relative one has the largest as 100, and is null where symmetry forbids the line. Brackets give the direction of the field that is absorbed. Only the main shares of the kinetic energy are given."], "caution": "Some of these results are doubtful; see the notes after them.", "values": {"infrared_active_lines": 8, "strongest_line_cm-1": 203, "its_intensity_km_per_mol": 398, "total_intensity_km_per_mol": 1488, "highest_polar_longitudinal_frequency_cm-1": 344, "lines": [{"frequency_cm-1": 5, "symmetry": "Eu (⊥ c)", "relative_intensity": 4, "raman_active": false, "kinetic_energy": "La 38%, Se 32%, Ba 27%"}, {"frequency_cm-1": 40, "symmetry": "Eg", "relative_intensity": null, "raman_active": true, "kinetic_energy": "La 75%, Se 25%"}, {"frequency_cm-1": 59, "symmetry": "Eg", "relative_intensity": null, "raman_active": true, "kinetic_energy": "Se 62%, Ba 37%"}, {"frequency_cm-1": 60, "symmetry": "A2u (∥ c)", "relative_intensity": 9, "raman_active": false, "kinetic_energy": "Ba 57%, Se 31%"}, {"frequency_cm-1": 81, "symmetry": "A1g", "relative_intensity": null, "raman_active": true, "kinetic_energy": "La 57%, Se 34%"}, {"frequency_cm-1": 100, "symmetry": "Eu (⊥ c)", "relative_intensity": 47, "raman_active": false, "kinetic_energy": "Se 65%, Ba 31%"}, {"frequency_cm-1": 107, "symmetry": "A1g", "relative_intensity": null, "raman_active": true, "kinetic_energy": "Se 97%", "motion": "stretches La–Se"}, {"frequency_cm-1": 110, "symmetry": "Eg", "relative_intensity": null, "raman_active": true, "kinetic_energy": "Ba 61%, Se 37%"}, {"frequency_cm-1": 125, "symmetry": "Eu (⊥ c)", "relative_intensity": 91, "raman_active": false, "kinetic_energy": "Se 68%, La 31%", "motion": "stretches La–Se"}, {"frequency_cm-1": 132, "symmetry": "Eg", "relative_intensity": null, "raman_active": true, "kinetic_energy": "Se 75%, La 25%", "motion": "stretches La–Se"}, {"frequency_cm-1": 132, "symmetry": "A1g", "relative_intensity": null, "raman_active": true, "kinetic_energy": "Ba 87%"}, {"frequency_cm-1": 137, "symmetry": "A2u (∥ c)", "relative_intensity": 9, "raman_active": false, "kinetic_energy": "Se 66%, La 28%", "motion": "stretches La–Se"}, {"frequency_cm-1": 203, "symmetry": "A2u (∥ c)", "relative_intensity": 100, "raman_active": false, "kinetic_energy": "Se 57%, La 26%", "motion": "stretches La–Se"}, {"frequency_cm-1": 209, "symmetry": "Eu (⊥ c)", "relative_intensity": 71, "raman_active": false, "kinetic_energy": "F 88%", "motion": "stretches Ba–F"}, {"frequency_cm-1": 216, "symmetry": "B1g", "relative_intensity": null, "raman_active": true, "kinetic_energy": "F 100%", "motion": "stretches Ba–F"}, {"frequency_cm-1": 248, "symmetry": "A1g", "relative_intensity": null, "raman_active": true, "kinetic_energy": "Se 65%, La 34%", "motion": "stretches La–Se"}, {"frequency_cm-1": 252, "symmetry": "Eg", "relative_intensity": null, "raman_active": true, "kinetic_energy": "F 98%", "motion": "stretches Ba–F"}, {"frequency_cm-1": 309, "symmetry": "A2u (∥ c)", "relative_intensity": 43, "raman_active": false, "kinetic_energy": "F 75%", "motion": "stretches Ba–F"}]}, "structure": {"origin_choice": 2, "cell": {"a": 4.346, "c": 14.874}, "sites": [["Ba", "2c", 0.25, 0.25, 0.1003], ["La", "2c", 0.25, 0.25, 0.6222], ["Se", "2c", 0.25, 0.25, 0.406], ["Se", "2c", 0.25, 0.25, 0.8049], ["F", "2a", 0.75, 0.25, 0]], "relaxed_in": "r²SCAN+rVV10", "starting_structure": "a calculated one from the Alexandria database"}, "ground_state": {"method": "r²SCAN+rVV10", "program": "dft", "energy_above_hull_meV_per_atom": 115, "magnetic_order": "none"}, "notes_on_the_results": {"notes": ["The second strongest line, at 125 cm⁻¹, is 91% as strong as the strongest, so a small error could make them change places.", "The Born charges, as means over directions and each element's atoms, are 3.05 for Ba, 3.55 for La, −2.39 for Se and −1.82 for F. A line's dipole needn't follow from the mean Born charges, since their principal values run from −3.19 to −1.38 for Se and from −2.62 to −1.42 for F.", "The polar mode at 5 cm⁻¹ is so soft that a small error in the forces would move it far.", "The lowest vibration at Γ, at 5 cm⁻¹, is too near zero to tell whether the crystal would distort.", "The remaining notes are on the crystal's structure and ground state.", "At its size, the gap in r²SCAN+rVV10 is typically 20 to 40% too narrow, by our tests, and can be under half the real one."]}, "run_times": {"this_property": ["r²SCAN+rVV10 finite-difference Γ-point phonons with their ground state, 2 runs (10 atoms): 1.8 min (144 k-points) and 6.6 min (588 k-points) on 16 vCPUs (Intel Xeon).", "r²SCAN DFPT permittivity and Born charges with their ground state (10 atoms, 144 k-points, 400-point k-mesh for the density and further k-points of its own for the field's response): 70 s on 16 vCPUs (Intel Xeon).", "Together these used 2.5 vCPU-hours."]}}